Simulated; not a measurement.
{"formula": "CaAgAsO4", "space_group": "I-4", "property": "effective masses", "method": {"name": "r²SCAN without spin–orbit coupling or phonons, as the bare bands' conductivity masses, averaged over each edge's carriers at 300 K", "program": "The DFT code and BoltzTraP2 26.3.1", "known_error": "We have no test on bands as narrow as its holes', whose masses depend strongly on the functional, and whose real carriers often hop as small polarons, while in our tests the electrons' masses of 12 semiconductors were 8% off HSE06's."}, "notes": ["A carrier's mass is the harmonic mean over directions.", "The distance to the next band is the least at one k-point, among the states within 0.1 eV of the edge.", "A density-of-states mass gives the effective density of states at 300 K, and can lie under the conductivity mass where a band isn't parabolic.", "Coordinates of k are in the reciprocal axes of the conventional cell.", "The remaining notes are on the crystal's structure and ground state.", "r²SCAN puts Cu's and Ag's filled d levels too high, so such a compound's gap is typically 0.8 to 1.5 eV too narrow, and can close."], "structure": {"cell": {"a": 5.619, "c": 7.868}, "sites": [["Ag", "2a", 0, 0, 0], ["Ca", "2b", 0, 0, 0.5], ["As", "2c", 0, 0.5, 0.25], ["O", "8g", 0.1671, 0.3138, 0.3696]], "relaxed_in": "r²SCAN", "starting_structure": "a calculated one from the Alexandria database"}, "values": {"electron_mass_mₑ": 0.51, "electron_masses_by_direction_mₑ": {"in the ab plane": 0.51, "along c": 0.5}, "electron_density_of_states_mass_mₑ": 0.5, "effective_density_of_conduction_states_at_300_K_per_cm3": 8.9e+18, "conduction_bottom_at": "Γ", "distance_to_the_next_conduction_band_eV": 4.0, "hole_mass_mₑ": 6.4, "hole_masses_by_direction_mₑ": {"in the ab plane": 6.7, "along c": 5.9}, "hole_density_of_states_mass_mₑ": 5.5, "effective_density_of_valence_states_at_300_K_per_cm3": 3.3e+20, "valence_top_at": "zone-boundary point k = (0, 0, 1)", "distance_to_the_next_valence_band_eV": 0.57}, "ground_state": {"method": "r²SCAN", "program": "dft", "energy_above_hull_meV_per_atom": 110, "magnetic_order": "none"}, "notes_on_the_results": {"notes": ["The remaining notes are on the crystal's structure and ground state.", "The crystal lies 110 meV per atom above another structure of this formula, one from the Materials Project in space group Cmcm."]}, "run_times": {"this_property": ["r²SCAN single point with band energies, 3 runs (7 atoms, 4×4×4 k-mesh): from 11 s (bands at 67 k-points) to 17 s (bands at 140 k-points) on 4 vCPUs (AMD EPYC), summing to 40 s.", "r²SCAN single point with band energies, 2 runs (7 atoms, 4×4×4 k-mesh, bands at 320 k-points): 8 s each on 16 vCPUs (AMD EPYC).", "BoltzTraP2, band interpolation and Boltzmann transport (7 atoms, 2 bands, 243 irreducible k-points): 4 s on 4 vCPUs (AMD EPYC).", "Together these used 7.2 vCPU-minutes."]}}